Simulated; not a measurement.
{"formula": "Rb5Li6B11O22", "space_group": "C2", "property": "relaxed structure and ground state", "method": {"name": "PBE0", "program": "dft", "in_general": "The crystal is relaxed with density functional theory in a plane-wave PAW code, using PBE0, a hybrid functional with a quarter of exact exchange, with spin. DFT starts from a learned potential's guess (PET-MAD or PET-OMat) where that lies near the starting structure, and from the starting structure too where the guess goes far. A few collinear magnetic orders are tried wherever a moment survives, and the relaxation keeps the starting symmetry unless such an order lowers it. All this is at 0 K, for perfectly ordered crystals, without zero-point energy, spin–orbit coupling, a Hubbard U or long-range dispersion forces. Here r²SCAN relaxes each crystal first and searches its magnetic orders. PBE0 then relaxes it again on a coarser k-mesh, and its energy is corrected to the usual mesh by the change that r²SCAN shows between the two. In HSE06, where we tested it, that leaves an error of about 2 meV per atom in an insulator, and up to 20 in a metal. Where both functionals give a crystal no moments and a gap of over 0.15 eV, and r²SCAN shows that the coarser mesh displaces its structure, that is corrected in the same way."}, "structure": {"cell": {"a": 11.717, "b": 7.105, "c": 13.89, "beta": 107.75}, "sites": [["Rb", "2a", 0, 0, 0], ["Rb", "4c", 0.1794, 0.1406, 0.7858], ["Rb", "4c", 0.199, 0.3362, 0.4119], ["Li", "4c", 0.0838, 0.5146, 0.5927], ["Li", "4c", 0.2097, 0.3083, 0.0481], ["Li", "4c", 0.2279, 0.6687, 0.7657], ["B", "2b", 0, 0.1354, 0.5], ["B", "4c", 0.0054, 0.8413, 0.4103], ["B", "4c", 0.0145, 0.7065, 0.7636], ["B", "4c", 0.0484, 0.4136, 0.1636], ["B", "4c", 0.1463, 0.5543, 0.9248], ["B", "4c", 0.1537, 0.901, 0.3185], ["O", "2b", 0, 0.3242, 0.5], ["O", "2b", 0, 0.7354, 0.5], ["O", "4c", 0.0454, 0.0321, 0.5888], ["O", "4c", 0.0517, 0.5265, 0.2451], ["O", "4c", 0.0627, 0.4088, 0.9146], ["O", "4c", 0.063, 0.7352, 0.6796], ["O", "4c", 0.0656, 0.8578, 0.2283], ["O", "4c", 0.1207, 0.7006, 0.8558], ["O", "4c", 0.1297, 0.8628, 0.4082], ["O", "4c", 0.1407, 0.3109, 0.1582], ["O", "4c", 0.2414, 0.476, 0.6805], ["O", "4c", 0.2505, 0.0512, 0.0014]], "relaxed_in": "PBE0", "starting_structure": "a measured one from the Crystallography Open Database", "before_relaxation": {"space_group": "C2", "cell": {"a": 11.625, "b": 7.101, "c": 13.744, "beta": 106.87}, "sites": [["Rb", "2a", 0, 0, 0], ["Rb", "4c", 0.1758, 0.1466, 0.7871], ["Rb", "4c", 0.2034, 0.3501, 0.4114], ["Li", "4c", 0.0799, 0.5226, 0.5963], ["Li", "4c", 0.2077, 0.3151, 0.0458], ["Li", "4c", 0.2266, 0.6755, 0.7673], ["B", "2b", 0, 0.1541, 0.5], ["B", "4c", 0.0058, 0.8561, 0.4099], ["B", "4c", 0.0134, 0.7168, 0.7655], ["B", "4c", 0.048, 0.4195, 0.1646], ["B", "4c", 0.1471, 0.5635, 0.9269], ["B", "4c", 0.1573, 0.9113, 0.3168], ["O", "2b", 0, 0.3392, 0.5], ["O", "2b", 0, 0.7504, 0.5], ["O", "4c", 0.0457, 0.0479, 0.5894], ["O", "4c", 0.0498, 0.5354, 0.2453], ["O", "4c", 0.0629, 0.416, 0.9139], ["O", "4c", 0.0642, 0.7543, 0.6813], ["O", "4c", 0.0698, 0.8657, 0.225], ["O", "4c", 0.1184, 0.7156, 0.8587], ["O", "4c", 0.1306, 0.8768, 0.4061], ["O", "4c", 0.14, 0.3174, 0.1591], ["O", "4c", 0.2362, 0.4804, 0.6836], ["O", "4c", 0.2495, 0.0596, 0.0011]]}}, "values": {"volume_Å3_per_atom": 12.51, "density_g_per_cm3": 2.83, "formation_energy_eV_per_atom": -2.429, "band_gap_eV": 6.76, "least_direct_gap_eV": 6.94, "magnetic_order": "none"}, "measured": ["Measured at 153 K: a = 11.625 Å, b = 7.101 Å, c = 13.744 Å and β = 106.87° (Yang et al., Crystal Growth & Design, 2011; COD 4500907). The relaxed volume is 1.4% larger. In the measured cell, the relaxed fractional coordinates put every atom within 0.10 Å of its measured place."], "notes_on_the_results": {"notes": ["Relaxed Rb₅Li₆B₁₁O₂₂: space group C2, 44 atoms in the primitive cell, 12.51 Å³ per atom, 2.83 g/cm³", "Neighbours: Rb1 and Rb2 have 10 O at 2.82 to 3.50 Å and 2 Li at 3.21 to 3.43 Å [more O from 3.78 Å]. Rb3 has 9 O at 2.69 to 3.47 Å and 1 Li at 3.09 Å [1 more O at 3.59 Å]. Li1 has 4 O at 1.90 to 2.08 Å [LiO₄, with angles of 71 to 144°]. Li2 has 5 O at 1.94 to 2.23 Å. Li3 has 4 O at 1.85 to 2.04 Å [LiO₄, with angles of 71 to 134°]. B1, B4, B5 and B6 have 3 O at 1.33 to 1.42 Å. B2 and B3 have 4 O at 1.45 to 1.49 Å. O1, O10, O11 and O12 have 1 B at 1.33 to 1.34 Å, 2 Li at 1.85 to 2.04 Å and 2 Rb at 2.92 to 3.20 Å. O2 and O6 have 2 B at 1.46 to 1.47 Å (119 to 120° apart) and 2 Li at 2.00 to 2.08 Å. O3, O4 and O9 have 2 B at 1.38 to 1.48 Å (116 to 123° apart) and 2 Rb (1 at 2.69 to 2.82 and 1 at 3.31 to 3.46 Å). O5 has 2 B at 1.40 and 1.42 Å (121° apart), 1 Li at 2.23 Å and 2 Rb at 3.19 and 3.30 Å. O7 has 2 B at 1.39 and 1.45 Å (114° apart) and 3 Rb (1 at 3.19, 1 at 3.42 and 1 at 3.46 Å). O8 has 2 B at 1.38 and 1.49 Å (124° apart), 2 Li at 2.04 and 2.17 Å and 2 Rb at 3.41 and 3.50 Å. The shortest Li–B distance is 2.40 Å, Li–Li 2.66 Å and Rb–B 3.27 Å.", "Formation energy: −2.429 eV per atom, from bcc Rb (space group Im-3m), bcc Li (space group Im-3m), α-rhombohedral B (space group R-3m) and O₂ molecules.", "Magnetism: no moments.", "r²SCAN had relaxed the crystal to 12.37 Å³ per atom.", "Band gap (PBE0): 6.76 eV, indirect, from a point near k = (0, 0.67, 0) to Γ. The least direct gap is 6.94 eV, at Γ. On this structure r²SCAN's gap is 4.91 eV, and its least direct gap is 5.07 eV. Here k is in the reciprocal axes of the conventional cell."]}, "run_times": {"this_calculation": ["The learned potential PET-MAD, first guess at the structure, which DFT may not use (44 atoms): 37 s on 4 vCPUs (Intel Xeon).", "r²SCAN single point, 3 runs (44 atoms): from 21 s to 76 s (both of those: 72 k-points) on 16 vCPUs, summing to 2.0 min.", "r²SCAN single point (44 atoms, 9 k-points): 19 s on 4 vCPUs (Intel Xeon).", "r²SCAN relaxation (44 atoms, 24 k-points, 7 steps): 32 s on 16 vCPUs (Intel Xeon).", "PBE0 relaxation (44 atoms, 9 k-points, 7 steps): 2.4 min on 16 vCPUs (Intel Xeon).", "r²SCAN single point with band energies, 2 runs (44 atoms, 24 k-points): 39 s (bands at 53 k-points) and 42 s (bands at 15 k-points) on 16 vCPUs (Intel Xeon).", "PBE0 single point with band energies (44 atoms, 15 k-points, bands at 1 k-point): 47 s on 16 vCPUs (AMD EPYC).", "Together these used 1.9 vCPU-hours."]}}